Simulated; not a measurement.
{"material": "amorphous Si₀.₆La₀.₄O₁.₈ on Si", "family": "amorphous insulators on silicon, germanium and other cubic channels", "design": {"channel": "Si", "host": "Si", "guest": "La", "share": 0.4, "nitrogen": 0}, "what": "one cell of amorphous Si₀.₆La₀.₄O₁.₈", "formula": "La16O72Si24", "method": "Quenched from the melt with the learned potential PET-MAD, which also gave the vibrations, and relaxed with its cell in r²SCAN (our DFT code). The gap with vibrations is from one snapshot, so its difference from the gap at rest is noisy. A gap is at Γ. It passes over one filled level for every 20 anions, and up to as many empty ones that are spread over fewer than ten atoms. The optical permittivity is from r²SCAN in VASP.", "check_against_measurements": {"summary": "This method failed its check, against internal photoemission from one group on 12 channels and photoemission from seven groups on silicon. Between channels, a change in the insulator's conduction edge over the channel's valence edge was 0.68 eV off (root mean square), where 0.5 was allowed and predicting no change gives 0.70. A change of insulator was 0.69 eV off for electrons, against 0.64, and 0.87 for holes, against 0.92. Without silica, both were about twice as far off as predicting no change. Against internal photoemission, the conduction edges of insulators other than silica lay 0.5 eV too low on silicon, on average, and 0.5 eV too high on germanium. Barriers for holes were 0.7 eV too high on average, and Al₂O₃'s and HfO₂'s on silicon 0.9 to 2.3 eV too high. Nine of the alloy channels weren't compared, SiGe among them. The channel's gap, which the barrier for electrons subtracts, is unchecked, as are the density, the permittivity and the bonds.", "properties": {}}, "caveats": ["By our own rule, a cell is partly crystallised if its cations' strongest Bragg peak is over half a perfect crystal's. Glassy ones have 0.15 to 0.4 of it, and some lie between.", "The hybrid's gaps of these glasses can miss those of real films by about 2 eV either way. Silica's is 9.9 eV against a measured 8.9 (Afanas'ev and Stesmans, 2000)."], "quench_ps": 13.8, "partly_crystallised": false, "density_g_cm3": 4.151, "optical_permittivity_zz": 3.018, "gap_ev": {"r2scan": 5.129, "hse06": 6.299, "dielectric_dependent_pbe0": 7.837, "dielectric_dependent_pbe0_with_vibrations": 7.383}, "cations": {"La": {"anions_around": 7.438, "median_bond_angstrom": 2.514}, "Si": {"anions_around": 4.0, "median_bond_angstrom": 1.627}}, "largest_force_left_ev_angstrom": 0.055, "structure_from_learned_potential": {"lattice_angstrom": [[11.735, 0.0, 0.0], [0.0, 11.735, 0.0], [0.0, 0.0, 11.735]], "sites_fractional": [["Si", 0.2982, 0.7362, 0.0457], ["La", 0.1578, 0.2649, 0.6542], ["O", 0.6288, 0.4552, 0.7047], ["Si", 0.5518, 0.5464, 0.3337], ["O", 0.166, 0.5366, 0.3013], ["O", 0.5304, 0.0976, 0.0529], ["Si", 0.4538, 0.1567, 0.9571], ["Si", 0.7245, 0.7277, 0.0521], ["Si", 0.8503, 0.2069, 0.5862], ["O", 0.8134, 0.0715, 0.9221], ["Si", 0.3019, 0.2704, 0.4187], ["O", 0.99, 0.5298, 0.8672], ["O", 0.474, 0.9264, 0.2982], ["O", 0.3761, 0.7838, 0.1497], ["O", 0.3079, 0.7574, 0.7509], ["O", 0.7125, 0.001, 0.7326], ["O", 0.191, 0.4172, 0.7838], ["O", 0.2286, 0.6244, 0.0772], ["O", 0.7784, 0.801, 0.9495], ["Si", 0.7161, 0.4975, 0.1195], ["O", 0.5953, 0.4407, 0.4101], ["O", 0.1174, 0.1054, 0.8058], ["O", 0.62, 0.6836, 0.6335], ["Si", 0.0372, 0.5308, 0.3515], ["O", 0.2745, 0.9735, 0.2342], ["Si", 0.9046, 0.6889, 0.4986], ["O", 0.1101, 0.9986, 0.6113], ["O", 0.7282, 0.8108, 0.1611], ["O", 0.7892, 0.3271, 0.577], ["O", 0.5631, 0.1373, 0.6378], ["O", 0.2165, 0.1734, 0.4726], ["Si", 0.4986, 0.6254, 0.9513], ["Si", 0.5228, 0.6738, 0.5328], ["La", 0.1319, 0.206, 0.0038], ["O", 0.5955, 0.6797, 0.0312], ["O", 0.1161, 0.631, 0.7239], ["Si", 0.1816, 0.7541, 0.7019], ["Si", 0.8632, 0.2911, 0.1029], ["O", 0.1068, 0.8528, 0.7735], ["La", 0.2694, 0.6183, 0.4561], ["La", 0.8287, 0.4007, 0.7854], ["Si", 0.6448, 0.5871, 0.7329], ["O", 0.2947, 0.7939, 0.3597], ["O", 0.8226, 0.582, 0.5153], ["O", 0.0171, 0.73, 0.9993], ["O", 0.0764, 0.8676, 0.1697], ["La", 0.668, 0.8767, 0.345], ["O", 0.0183, 0.9517, 0.9732], ["O", 0.484, 0.3385, 0.1399], ["Si", 0.5238, 0.3818, 0.017], ["La", 0.4587, 0.1395, 0.2266], ["O", 0.9887, 0.2944, 0.1566], ["O", 0.8402, 0.0093, 0.2963], ["O", 0.5079, 0.2847, 0.9214], ["La", 0.0338, 0.5362, 0.0716], ["La", 0.8014, 0.4293, 0.3978], ["O", 0.8722, 0.3206, 0.9701], ["La", 0.9187, 0.734, 0.8155], ["Si", 0.0749, 0.9898, 0.7447], ["O", 0.0022, 0.4197, 0.6818], ["La", 0.2688, 0.9514, 0.496], ["O", 0.7994, 0.1701, 0.1434], ["O", 0.3662, 0.2306, 0.6824], ["O", 0.0293, 0.6357, 0.4468], ["O", 0.7713, 0.0974, 0.5425], ["O", 0.651, 0.4387, 0.0114], ["O", 0.2901, 0.3823, 0.5013], ["O", 0.6229, 0.9331, 0.5377], ["O", 0.9333, 0.7663, 0.6113], ["O", 0.0136, 0.407, 0.4099], ["Si", 0.0826, 0.4975, 0.766], ["La", 0.9425, 0.9493, 0.4976], ["O", 0.2189, 0.8394, 0.9993], ["O", 0.8471, 0.1855, 0.729], ["O", 0.8525, 0.7891, 0.4144], ["O", 0.2598, 0.2835, 0.2866], ["O", 0.4469, 0.5609, 0.5523], ["Si", 0.0838, 0.8459, 0.0293], ["O", 0.4499, 0.5013, 0.991], ["La", 0.4727, 0.8357, 0.7383], ["La", 0.8485, 0.9671, 0.0759], ["O", 0.7895, 0.3928, 0.1708], ["La", 0.4957, 0.3627, 0.5718], ["O", 0.6396, 0.5465, 0.2236], ["La", 0.0493, 0.2214, 0.3383], ["O", 0.6424, 0.1008, 0.2978], ["O", 0.165, 0.3893, 0.0476], ["O", 0.4406, 0.7815, 0.5487], ["O", 0.9316, 0.9788, 0.7431], ["Si", 0.4369, 0.1169, 0.7032], ["O", 0.4191, 0.5525, 0.3061], ["O", 0.3954, 0.7148, 0.9485], ["Si", 0.7744, 0.1321, 0.2809], ["O", 0.9766, 0.1817, 0.5414], ["O", 0.1879, 0.7781, 0.5671], ["O", 0.0958, 0.0933, 0.1742], ["O", 0.8356, 0.2301, 0.3536], ["Si", 0.1329, 0.9769, 0.2352], ["O", 0.7689, 0.6013, 0.7882], ["O", 0.3261, 0.1735, 0.0068], ["La", 0.3052, 0.4497, 0.1674], ["O", 0.583, 0.6687, 0.4048], ["O", 0.4337, 0.229, 0.419], ["Si", 0.826, 0.0603, 0.7906], ["O", 0.942, 0.5487, 0.2555], ["O", 0.7926, 0.6027, 0.0692], ["O", 0.3856, 0.999, 0.6536], ["Si", 0.6608, 0.0406, 0.6083], ["O", 0.095, 0.9802, 0.3682], ["O", 0.4609, 0.0839, 0.8367], ["Si", 0.3596, 0.8615, 0.2603], ["O", 0.5437, 0.6309, 0.8213]]}, "structure_after_r2scan": {"lattice_angstrom": [[12.0, -0.069, 0.332], [-0.069, 11.283, 0.058], [0.332, 0.058, 11.971]], "sites_fractional": [["Si", 0.2987, 0.7389, 0.0377], ["La", 0.1477, 0.2546, 0.6453], ["O", 0.6241, 0.4506, 0.7061], ["Si", 0.5571, 0.5371, 0.3347], ["O", 0.1744, 0.5583, 0.3084], ["O", 0.4878, 0.0835, 0.0534], ["Si", 0.4415, 0.1576, 0.9521], ["Si", 0.7259, 0.7365, 0.0512], ["Si", 0.8515, 0.2061, 0.5833], ["O", 0.8025, 0.0693, 0.9211], ["Si", 0.3001, 0.27, 0.4255], ["O", 0.9676, 0.5309, 0.8735], ["O", 0.491, 0.9059, 0.2824], ["O", 0.3584, 0.7724, 0.1517], ["O", 0.3056, 0.7452, 0.7636], ["O", 0.7125, 0.9965, 0.7321], ["O", 0.1491, 0.387, 0.8386], ["O", 0.226, 0.6196, 0.0567], ["O", 0.7831, 0.8091, 0.9471], ["Si", 0.7276, 0.4951, 0.1199], ["O", 0.6011, 0.4296, 0.4099], ["O", 0.1136, 0.1044, 0.79], ["O", 0.6118, 0.6821, 0.6299], ["Si", 0.0425, 0.5542, 0.3471], ["O", 0.2972, 0.9759, 0.2494], ["Si", 0.9005, 0.6973, 0.5046], ["O", 0.1003, 0.9913, 0.6056], ["O", 0.732, 0.8189, 0.159], ["O", 0.7927, 0.3303, 0.574], ["O", 0.5623, 0.1331, 0.641], ["O", 0.2234, 0.1625, 0.4815], ["Si", 0.5081, 0.6329, 0.9558], ["Si", 0.5206, 0.6712, 0.5329], ["La", 0.1288, 0.2042, 0.9796], ["O", 0.5999, 0.6853, 0.0348], ["O", 0.1212, 0.6153, 0.7419], ["Si", 0.1861, 0.7426, 0.7141], ["Si", 0.8413, 0.2721, 0.0783], ["O", 0.1067, 0.8481, 0.7759], ["La", 0.2747, 0.6066, 0.4664], ["La", 0.8182, 0.3983, 0.7779], ["Si", 0.6435, 0.5881, 0.7283], ["O", 0.308, 0.7869, 0.3679], ["O", 0.8207, 0.5842, 0.5215], ["O", 0.0151, 0.7604, 0.003], ["O", 0.1076, 0.8774, 0.1668], ["La", 0.6743, 0.8755, 0.3495], ["O", 0.0469, 0.9895, 0.9869], ["O", 0.4744, 0.3325, 0.1427], ["Si", 0.527, 0.3786, 0.0246], ["La", 0.475, 0.1338, 0.2344], ["O", 0.955, 0.2073, 0.1079], ["O", 0.8377, 0.0138, 0.2779], ["O", 0.5206, 0.2806, 0.9282], ["La", 0.0276, 0.5553, 0.0702], ["La", 0.8057, 0.4374, 0.3967], ["O", 0.8416, 0.312, 0.9509], ["La", 0.915, 0.735, 0.811], ["Si", 0.0684, 0.9833, 0.7381], ["O", 0.0083, 0.4144, 0.688], ["La", 0.2705, 0.9468, 0.4987], ["O", 0.7488, 0.1778, 0.1421], ["O", 0.3666, 0.2333, 0.6852], ["O", 0.0239, 0.6528, 0.4467], ["O", 0.7715, 0.0956, 0.5412], ["O", 0.6536, 0.432, 0.0282], ["O", 0.2807, 0.3823, 0.5109], ["O", 0.6216, 0.9249, 0.5453], ["O", 0.9298, 0.7749, 0.6132], ["O", 0.0099, 0.4212, 0.3942], ["Si", 0.0691, 0.484, 0.7873], ["La", 0.951, 0.9633, 0.4814], ["O", 0.2293, 0.8468, 0.9864], ["O", 0.8481, 0.181, 0.723], ["O", 0.8484, 0.7986, 0.4221], ["O", 0.2594, 0.2959, 0.3009], ["O", 0.4479, 0.5513, 0.5527], ["Si", 0.0996, 0.8679, 0.0289], ["O", 0.4589, 0.5032, 0.9963], ["La", 0.4667, 0.8327, 0.7397], ["La", 0.8614, 0.9755, 0.0721], ["O", 0.8214, 0.3989, 0.1526], ["La", 0.5008, 0.3529, 0.5721], ["O", 0.6551, 0.5387, 0.2301], ["La", 0.0549, 0.2522, 0.2835], ["O", 0.6432, 0.0987, 0.3232], ["O", 0.122, 0.3808, 0.1245], ["O", 0.4373, 0.7791, 0.5511], ["O", 0.9296, 0.9698, 0.7584], ["Si", 0.433, 0.1147, 0.7053], ["O", 0.4292, 0.5395, 0.3058], ["O", 0.4081, 0.7257, 0.9511], ["Si", 0.7673, 0.1375, 0.2772], ["O", 0.9746, 0.1819, 0.5325], ["O", 0.1964, 0.764, 0.5811], ["O", 0.1475, 0.1107, 0.1685], ["O", 0.8381, 0.2384, 0.336], ["Si", 0.1607, 0.9884, 0.2335], ["O", 0.7658, 0.6062, 0.7735], ["O", 0.3152, 0.2001, 0.9736], ["La", 0.2994, 0.4546, 0.1722], ["O", 0.5837, 0.6638, 0.4057], ["O", 0.4295, 0.2298, 0.4191], ["Si", 0.8205, 0.0547, 0.7918], ["O", 0.9563, 0.5782, 0.2509], ["O", 0.7952, 0.6096, 0.0659], ["O", 0.378, 0.9968, 0.6552], ["Si", 0.6621, 0.0353, 0.6114], ["O", 0.1043, 0.9891, 0.3593], ["O", 0.4564, 0.0792, 0.8347], ["Si", 0.3702, 0.851, 0.2614], ["O", 0.5537, 0.6375, 0.8265]]}, "run_times": ["r²SCAN and HSE06 on the channel's crystal in our DFT code (8 atoms): 26 s on 16 vCPUs (Intel Xeon).", "melt, quench and vibrations of the glass with PET-MAD, 6 runs (112 atoms): 1,949 to 2,708 s each on 4 vCPUs (AMD EPYC).", "r²SCAN relaxation of the glass in our DFT code, 6 runs (112 atoms): 209 to 543 s each on 16 vCPUs (AMD EPYC).", "levels of the glass in our DFT code, once with HSE06 and twice with dielectric-dependent PBE0, 6 runs (112 atoms): 307 to 638 s each on 16 vCPUs (AMD EPYC).", "melt and quench of the insulator on the channel with PET-MAD, 10 runs (216 atoms): 477 to 1,360 s each on 16 vCPUs (AMD EPYC, Intel Xeon).", "r²SCAN relaxation of the stack in our DFT code, 10 runs (216 atoms): 111 to 256 s each on 16 vCPUs (AMD EPYC, Intel Xeon)."]}